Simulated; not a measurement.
{"film": "amorphous In–Ga–Zn oxide (In:Ga:Zn = 4:1:1)", "defect": "a doubly ionised oxygen vacancy", "series": "Oxygen vacancies in whole cells of amorphous In–Ga–Zn oxides, from film to film", "method": "Plane-wave PAW DFT in our DFT code, at the one k-point (¼, ¼, ¼) and at the film's own fixed lattice. r²SCAN found the structures, with the middle of a smooth cutoff at 330 eV in the searches and then at 540 eV. HSE06, DD-PBE0 and HISS are single points at those structures, at 510 eV. DD-PBE0 has 1/ε∞ = 0.257 of exact exchange, by the film's calculated ε∞, and HISS is a double range-separated hybrid. An even number of electrons was relaxed without spin, and then tested for a lower magnetic state in r²SCAN, but not in the hybrids. \"HSE06, relaxed\" has each structure converged again in HSE06. The search alone was at the k-point (½, ½, ½). A site is named by the metals about its O in the perfect film. A vacancy's site is the O's place that is left over when all O are matched to those by the least movement. The vacancy was relaxed at every O, and again with each near O halfway into it. Further starts came from a learned potential, which relaxed nine hard shakes at every O, and annealed the 16 lowest sites for 16 ps at up to 900 K. The neutral vacancy was relaxed at every O and about the lowest ionised forms, with metals drawn together, but had no anneal of its own, which may raise the level. A neutral form counts only if it keeps its electrons, though one that gives them to the conduction band may lie lower. A minimum or a hop wasn't kept if its atoms that move over 0.5 Å (16 or more, for a neutral form) form a chain across the cell, and so join their own images. A glass can relax for good when it's disturbed. So at low or limiting minima the defect was undone and the film relaxed, and any gain of over 0.05 eV was added back there, and at each minimum that is nearer to that film than to the first. That test can miss a gain, so a low site may still owe some of its depth to one. It can also find a gain that a form hadn't taken, which puts that form too high. A vacancy's O was put back in its own place and in other holes, 24 of them for the lowest sites. A minimum's chain across the cell was counted from the first film. But once the search had ended, up to two refused minima of charge +2 were tested further, if they lay over 0.05 eV under the lowest and had no chain as counted from a film that had relaxed for good. Each was kept if it stayed that low after more tests for a gain, and also after allowing for its change against plain vacancies in a cell four times as large. A gain that those tests found was also added back at any kept minimum that is nearer to its film than to every earlier one. The table's energies are r²SCAN single points at 540 eV on the search's structures. An O's lowest minimum may also be one that the search for hops came upon, and the low sites were searched hardest. The cell's lowest were relaxed again at 540 eV. A linear fit of ours, of the hybrids' energies to interatomic distances, then picked any further minima of charge +2 that a hybrid might put under the lowest, and up to three of those were converged too. One was passed over if it lay in another relaxed film, or if its own or a neighbour's undoing showed a gain in r²SCAN, or by that fit one of over half its depth in a hybrid. No value is the fit's. A formation energy has the Fermi level at the same method's conduction edge, with the atoms at rest, counts O from ½O₂ and H from ½H₂, and has Kumagai and Oba's correction for a charge's images, as the mean over the cell's converged structures at that charge. The level is the Fermi level at which the lowest forms that were found at the two charges tie, wherever they lie in the cell. It's counted from that edge, so one in the gap is negative. Lengths, charges and harmonic wavenumbers are r²SCAN's. In, Ga and Zn count as bonded to O within 2.65, 2.35 and 2.5 Å, and to H within 2.45, 2.2 and 2.25. A bond to O is broken or made if it passes that by 0.15 Å on both sides.", "film's_making": "The film is modelled by 7 cubic, periodic and stoichiometric cells of 174 atoms, with no surface and no hydrogen of their own. A learned potential cooled each from a melt, at 10 K/ps from 1,900 to 700 K, at no pressure. 1 more of this film's cells was dropped for beginning to crystallise. r²SCAN relaxed the cells to zero pressure, though a cube keeps a shear stress of about 1 GPa, and aged them: it put a vacancy (neutral, and +2) or a proton at each O, or a hydride beside each metal atom, relaxed, undid that and relaxed again, and kept any form that was over 0.04 eV lower with no O–O or metal–metal bond. A wider search can still find lower ones. A sputtered or ALD film isn't made so, and its structure may differ.", "known_errors": "In six cells of different compositions, r²SCAN's search for the ionised vacancy went on with more starts at every O, about 65% more hops and a longer anneal at 1,000 K, which lowered the lowest site in two, by 0.05 and 0.15 eV (2 and 10% of the long-range barrier). None of those cells was of lowered density. A minimum that is nearer to several relaxed films than to the first takes the greatest of their gains, which may be too much. At the search's own sites every method takes r²SCAN's gain, which the lowest has in about a third of the cells. Some of a site's depth in a hybrid may be a gain of the film's that r²SCAN lacks. The remaining tests were of defects at single sites in such films. Forms in five compositions were relaxed again in cells eight times as large, in r²SCAN at the lower cutoff and with no new search. Some bare vacancies then gave their electrons to the band, and fell by 0.4 to 1.5 eV (30% of r²SCAN's gap or more), so the small cell can hold forms that a film wouldn't. They were all three neutral ones whose filled level lay within 0.3 eV of the conduction edge, three of 13 from there to 0.7, and seven of nine at +1 within 0.6, but none of 13 deeper forms. With electrons kept at the defect, 39 levels moved by 0.05 eV (root mean square; 4% of that gap), and 81 formation energies by 0.06, but 20 others, in which more than five atoms move over 0.5 Å, by 0.18 (15%). At the same structures, 16 r²SCAN levels differed in VASP by 0.04 eV, and 40 formation energies by 0.07 (root mean squares; 3 and 5% of the gap). From each method's conduction edge, 29 levels lay on average 0.57 eV higher in r²SCAN than in the RPA with G₀W₀'s edge, and 0.40 higher in HSE06 (19 and 14% of G₀W₀'s gap). DD-PBE0's and HISS's differed from the RPA's by 2 and 5% of it (root mean squares), though their gaps are 17% wider.", "lab_check": "We found no measured thermodynamic level or formation energy of this defect in an amorphous film, so those and their trends with composition are unchecked. In crystalline ZnO, each method makes the vacancy deep, with no stable +1 charge, as is observed. Its filled level's depth there was 32% (1.0 eV) less than its absorption peak's energy in HSE06, which misses our bar of 0.8 eV, and 9 to 11% less in DD-PBE0 and HISS. With no bar set, 53 neutral vacancies' filled levels in amorphous InGaZnO₄ were compared with the mean optical depths of states in two sorts of transistor, which were put down to vacancies only by comparison with DFT. On average HSE06's were 17 and 31% too shallow, DD-PBE0's 36 and 13% too deep, and HISS's within 15%. HSE06's gap of amorphous InGaZnO₄ is 21% under measured ones, and DD-PBE0's and HISS's are 8 to 9% over.", "cell": {"name": "cell 5", "atoms": "In48 Ga12 Zn12 O102", "side_Å": 13.17, "film's_density_g/cm³": 6.37, "defects_per_cm³": "4e+20"}, "table_in_r²SCAN": {"columns": "the O that was taken out and its metals; after a plain relaxation, the O whose place is vacant, the furthest move of an atom in Å and the energy; and the energy of the lowest minimum that was found with the first O's place vacant. Energies are in eV, over the table's lowest.", "rows": ["72 In2Ga 101 2.5 1.57 none", "73 In4 73 0.9 1.24 1.00", "74 In2Ga 126 1.6 0.54 0.70", "75 In4 75 0.8 0.97 0.97", "76 In3 76 0.8 1.85 1.85", "77 Ga2Zn2 77 1.0 1.48 1.41", "78 In3Zn 78 0.6 2.07 1.61", "79 In3Ga 79 1.2 0.72 0.72", "80 In3Zn 105 1.7 1.26 0.91", "81 In2GaZn 81 1.1 0.76 0.76", "82 In2Zn 117 1.7 1.91 none", "83 In2Ga 83 0.8 1.80 1.80", "84 In4 84 0.6 1.28 1.28", "85 In4Zn 85 0.4 2.40 2.28", "86 In2GaZn 86 1.2 1.17 1.17", "87 In3Zn 87 0.9 2.08 2.08", "88 In3 88 1.2 1.59 1.59", "89 In3Zn 89 0.6 1.59 1.57", "90 In2Zn 90 0.8 1.33 1.33", "91 In2Ga 91 1.1 1.52 1.42", "92 In2Zn 126 2.4 0.54 2.52", "93 In4 93 1.4 1.68 1.68", "94 In2Ga 94 0.7 1.55 1.51", "95 In3Ga 95 0.6 2.42 2.32", "96 In3Zn 96 0.5 1.53 1.53", "97 In2Ga2 97 0.9 2.00 1.82", "98 In2Zn2 98 0.7 1.67 1.67", "99 InGaZn 99 0.5 2.69 2.69", "100 In3Zn 100 0.9 2.10 2.10", "101 In3GaZn 101 0.8 1.57 1.48", "102 In4 102 0.6 2.12 2.12", "103 In3 103 0.7 1.98 1.98", "104 In2Zn2 104 0.7 1.70 1.70", "105 In3Zn2 105 0.4 0.84 0.64", "106 In2Ga 106 1.1 1.13 1.10", "107 In2Zn 107 0.5 0.50 0.29", "108 In3Zn 108 0.5 1.15 0.37", "109 In3Zn 109 0.5 1.72 1.63", "110 In2Ga 110 1.0 2.04 1.85", "111 In4Ga 161 1.8 1.20 none", "113 In2GaZn 113 1.1 2.69 2.68", "114 In4 114 1.2 2.06 2.06", "115 In3Zn 115 0.5 2.48 2.06", "116 In4 116 0.9 2.33 2.33", "117 In4 117 0.8 2.33 1.91", "118 In3Zn 118 1.0 2.96 2.96", "119 InGa2Zn 119 0.9 1.86 1.25", "120 In3Zn 120 0.6 1.80 1.33", "121 In3Zn 105 2.7 0.84 3.44", "122 In2Ga 122 0.9 1.94 1.23", "123 In3Zn 123 0.4 1.13 1.08", "124 In4 124 1.4 1.43 1.43", "125 In2GaZn 125 0.9 1.94 1.94", "126 In2GaZn 126 1.3 0.54 0.00", "127 In3 127 0.4 2.04 2.04", "128 Ga2Zn 128 0.8 2.07 2.07", "129 In3Zn 129 0.5 1.41 1.35", "130 In4 130 0.5 2.10 2.10", "131 InGaZn 131 1.1 1.66 1.66", "132 In3 132 0.5 1.99 1.99", "133 In3Ga 133 1.0 1.25 1.25", "134 In4 134 0.9 0.81 0.69", "135 In3Ga 135 0.5 1.46 1.44", "136 InGaZn2 136 1.1 1.43 0.54", "137 In3Zn 107 2.2 0.50 0.58", "138 In3Zn 138 0.5 1.79 1.79", "139 In3 139 0.4 1.58 1.58", "140 In4 140 0.7 2.09 2.09", "141 In4 161 1.8 1.31 none", "142 In2GaZn 79 1.6 0.72 1.84", "143 In3Ga 122 2.0 1.94 none", "144 In2Ga 144 1.3 0.84 0.84", "146 In3 146 0.7 1.88 1.88", "147 In2GaZn 147 0.5 3.30 3.30", "148 In2Ga 173 1.9 1.29 2.15", "149 In3Ga 149 0.5 1.78 1.71", "150 In3Zn 150 0.9 2.13 2.13", "151 In2Ga 151 0.8 1.05 1.05", "152 In2Ga 152 1.0 2.12 1.83", "153 In4 153 0.3 2.15 2.12", "154 In2GaZn 154 0.7 2.29 1.85", "155 InZn3 155 0.6 1.62 1.62", "156 In4 156 0.8 2.28 0.99", "157 InGa2 157 1.0 1.02 0.86", "158 InGa2 158 1.4 1.90 1.90", "159 In3 159 0.9 1.77 1.62", "160 In4 160 0.4 1.11 1.04", "161 In2Ga 161 0.8 1.20 1.18", "162 In3Ga 162 0.8 1.61 1.51", "163 In2GaZn 163 1.4 1.30 1.22", "164 In3 164 0.6 1.78 1.21", "165 In4 165 0.9 2.54 2.54", "166 In3Ga 166 0.8 2.83 2.83", "167 InGaZn 167 1.2 1.43 1.43", "168 In2GaZn 168 0.5 1.16 1.11", "169 In2Ga 169 0.4 3.49 3.49", "170 In2Ga 170 0.6 1.95 1.52", "171 In3 171 0.5 2.03 2.03", "172 In2GaZn 129 2.7 1.35 2.31", "173 In3 173 0.6 1.14 0.95"], "after_a_plain_relaxation": {"mean_eV": 1.66, "standard_deviation_eV": 0.6, "mean_by_metals_eV": {"In2Zn": "1.07 at 4 sites", "In2GaZn": "1.56 at 11 sites", "In2Ga": "1.60 at 15 sites", "In3Zn": "1.68 at 17 sites", "In3Ga": "1.75 at 8 sites", "In4": "1.76 at 17 sites", "In3": "1.78 at 11 sites", "InGaZn": "1.93 at 3 sites"}}}, "O_whose_plain_relaxation_failed_or_spanned_the_cell": {"In3Zn": 1, "InGaZn": 1}, "cell's_gap_eV": {"r²SCAN": 1.22, "HSE06": 2.22, "DD-PBE0": 2.98, "HISS": 3.11, "HSE06, relaxed": 2.3}, "lowest_at_charge_+2": [{"site": "O 126 (In2GaZn)", "its_metals_in_the_perfect_film_(and_how_many_O_each_has)": "Zn at 1.91 Å (4 O), Ga at 2.06 Å (5 O), In at 2.19 Å (5 O), In at 2.21 Å (5 O)", "film's_change": {"furthest_move": "In by 1.86 Å", "move_over_0.5_Å": "3 In and 7 O", "bonds_broken": "7 In–O", "bonds_made": "6 In–O, 1 Ga–O and 1 Zn–O"}, "atoms_within_3.5_Å_xyz": "O 0.09 0.34 1.54; Zn -1.50 -0.69 0.87; In -0.74 2.15 0.56; Ga 1.89 -0.10 1.39; O -0.14 1.92 -1.45; In 0.44 0.30 -2.55; O 2.06 -1.59 0.41; O -2.64 -0.95 -0.77; O -2.52 1.07 1.05; O -0.29 -1.60 -2.55; O 2.45 0.28 -2.01; O 3.00 1.20 0.71", "formation_energy_eV": {"r²SCAN": 1.38, "HSE06": 1.58, "DD-PBE0": 2.27, "HISS": 2.68, "HSE06, relaxed": 1.63}, "notes": ["Here or in a minimum beside it the film itself has relaxed for good, for which 0.06 eV, from the search, was added to every method's energy."]}, {"site": "O 107 (In2Zn)", "its_metals_in_the_perfect_film_(and_how_many_O_each_has)": "Zn at 1.98 Å (4 O), In at 2.05 Å (6 O), In at 2.13 Å (5 O)", "film's_change": {"furthest_move": "O by 1.08 Å", "move_over_0.5_Å": "1 O and 1 Zn", "bonds_broken": "2 In–O, 1 Ga–O and 1 Zn–O", "bonds_made": "1 In–O and 1 Zn–O"}, "atoms_within_3.5_Å_xyz": "O 2.14 0.63 -0.23; In -2.22 -0.54 0.35; In 2.09 -1.16 0.80; O 0.78 -0.98 2.46; Zn 1.65 0.78 -2.14; Zn -0.13 0.76 2.79; O -1.96 0.93 1.92; O 0.51 2.35 -1.68; O -2.65 1.06 -0.85; O -1.63 -2.28 1.22; In 1.58 2.62 0.26; O 1.39 -2.77 -0.25; O 1.00 -0.77 -3.04; Zn -1.44 2.25 -1.97; O 1.08 2.25 2.40", "formation_energy_eV": {"r²SCAN": 1.67, "HSE06": 1.75, "DD-PBE0": 2.43, "HISS": 2.71, "HSE06, relaxed": 1.81}, "notes": ["Here or in a minimum beside it the film itself has relaxed for good, for which 0.05 eV, from the search, was added to every method's energy."]}], "lowest_at_charge_0,_from_222_starts": [{"site": "O 122 (In2Ga)", "trapped_electrons": {"of_the_highest_filled_level": "In with 3 O has 18% (and gains 0.59 e), Ga with 3 O has 18% (and gains 0.58 e)", "closest_of_those_metals": "In–Ga at 2.64 Å, against 3.54 in the perfect film"}, "film's_change": {"furthest_move": "In by 0.67 Å", "move_over_0.5_Å": "1 In and 1 O", "bonds_broken": "1 In–O", "bonds_made": "1 In–O"}, "atoms_within_3.5_Å_xyz": "In -0.26 -1.41 -0.23; Ga -0.42 1.07 -1.12; O 0.65 1.21 1.90; O 1.53 1.39 -1.21; In 2.27 1.05 0.73; O -0.06 -2.06 1.70; O 1.52 -2.18 -1.32; In -0.09 -0.43 3.07; O -1.10 2.77 -0.97; O -1.06 0.91 -2.85; O -2.15 -0.35 2.37; In 2.21 -0.22 -2.42; O -1.15 -2.70 -1.67; O 3.19 -0.72 0.95", "formation_energy_eV": {"r²SCAN": 2.81, "HSE06": 2.59, "DD-PBE0": 2.61, "HISS": 2.97, "HSE06, relaxed": 2.59}}, {"site": "O 82 (In2Zn)", "trapped_electrons": {"of_the_highest_filled_level": "In with 4 O has 18% (and gains 0.67 e), In with 4 O has 10% (and gains 0.41 e)", "closest_of_those_metals": "In–In at 3.06 Å, against 3.68 in the perfect film"}, "film's_change": {"furthest_move": "In by 0.37 Å"}, "atoms_within_3.5_Å_xyz": "In -0.93 1.31 -0.34; In 1.60 -0.35 -0.73; Zn 0.55 0.36 1.96; O -0.65 -2.59 0.25; O 2.45 0.68 1.06; O 0.90 -0.28 -2.97; O 2.46 -2.01 0.33; O -1.23 0.21 2.94; O -2.10 2.11 1.17; O -3.06 0.62 -0.90; O 0.29 3.26 -0.41; O 1.12 -1.40 2.84; Ga -0.51 -2.99 -1.56; O 0.63 2.29 2.49; O -1.79 -1.90 -2.28", "formation_energy_eV": {"r²SCAN": 2.92, "HSE06": 2.79, "DD-PBE0": 2.82, "HISS": 3.3, "HSE06, relaxed": 2.79}}], "level_(+2/0)_from_the_conduction_edge_eV": {"r²SCAN": 0.71, "HSE06": 0.51, "DD-PBE0": 0.17, "HISS": 0.15, "HSE06, relaxed": 0.48}, "methods_agree_on_its_sign": true, "notes": ["The defect was undone at 39 minima of charge +2, and gains of up to 0.71 eV were added back at 59 of all 384."], "run_times": ["rough r²SCAN relaxations of a search, in our DFT code, 122 runs (173 atoms): 358 to 2,667 s each on 4 vCPUs (AMD EPYC, Intel Xeon).", "relaxations with a learned potential, and not DFT, 2 runs (173 atoms): 76 to 88 s each on one shared H100.", "anneals by molecular dynamics, and relaxations with a learned potential, and not DFT, 2 runs (173 atoms): 383 to 411 s each on one shared H100.", "r²SCAN single points at the search's sites, with the search for lower states, in our DFT code, 6 runs (173 atoms): 2,902 to 6,448 s each on 8 vCPUs (AMD EPYC, Intel Xeon).", "r²SCAN relaxation and single point, in our DFT code, 4 runs (173 atoms): 232 to 369 s each on 8 vCPUs (Intel Xeon).", "single points in HSE06, DD-PBE0, HISS, with the search for lower states, in our DFT code, 25 runs (173 atoms): 40 to 86 s each on one H100.", "HSE06 relaxation and single point, in our DFT code, 4 runs (173 atoms): 24 to 29 s each on one H100.", "r²SCAN relaxation and single point, in our DFT code (174 atoms): 18 s on one H200.", "single points in HSE06, DD-PBE0, HISS, with the search for lower states, in our DFT code (174 atoms): 40 s on one H200.", "HSE06 relaxation and single point, in our DFT code (174 atoms): 23 s on one H200.", "rough r²SCAN relaxations of a search, in our DFT code (174 atoms): 53 s on 8 vCPUs (AMD EPYC).", "single points in r²SCAN, HSE06, DD-PBE0, HISS, with the search for lower states, in our DFT code (174 atoms): 136 s on one H200.", "single points in HSE06, with the search for lower states, in our DFT code (174 atoms): 39 s on one H200.", "the whole cell's rough r²SCAN force constants, by finite differences, in our DFT code, 23 runs (173 atoms): 136 to 195 s each on one H100.", "r²SCAN saddle search and single point, in our DFT code, 21 runs (173 atoms): 209 to 546 s each on 8 vCPUs (AMD EPYC, Intel Xeon).", "HSE06 saddle search and single point, in our DFT code, 21 runs (173 atoms): 29 to 72 s each on one H100.", "the molecule O₂ in each method, in our DFT code (2 atoms): 58 s on one H200."]}